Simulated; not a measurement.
{"formula": "MgInRhO4", "space_group": "P4_122", "property": "orbital make-up of the electronic states", "method": {"name": "r²SCAN, with Löwdin's projections of the states", "program": "our DFT code", "known_error": "In our tests on 61 crystals, our DFT code and VASP agreed within 0.05 eV on a centre and 1 point on a share nine times in ten, but another choice of orbitals often changes a share by 10 to 60% of itself, and typically moves a centre by 0.1 eV, or by 0.3 for an early metal's d and 0.7 for a metal's p."}, "notes": ["Our DFT code projects the states on free atoms' orbitals, made orthogonal by Löwdin's method, and our own script averages over energy, so counts and shares are approximate.", "A shell's centre is the mean energy of the middle 80% of its filled states, over all its element's atoms, and its marks are the means around their 10% and 90% points. Its count includes its share of the bonds, so a formally empty shell has one too.", "What a shell has below the lowest energy that is counted, as in the 2s bands of N, O and F, is left out, so its count can be short.", "Energies are from the valence-band top, and states are counted down to −12 eV, or −17 for In 5s. A shell may have gaps between its marks, so its centre is a mean and needn't be a level. Weight in a distant band can pull a mark far out, and the centre too.", "The shares of the highest filled and the lowest empty state are means over any states that are degenerate with them. Those within 0.3 eV can differ, since a flatter band nearby can outweigh that state.", "The rest of the states lies in shells that aren't named, such as most elements' outer s, or in no orbital, as between the atoms. At the lowest empty state it is so large that the named shells are a poor description. Most metals' empty p shells aren't projected on, so their neighbours' counts and shares take in part of that weight.", "These states are calculated without spin–orbit coupling, which would split In 5p.", "The remaining notes are on the crystal's structure and ground state.", "The gap of an oxide of Zn, Cd, In or tetravalent Sn in r²SCAN is often half the real one."], "structure": {"cell": {"a": 6.128, "c": 8.687}, "sites": [["Mg", "4a", 0, 0.2445, 0], ["In", "4c", 0.2524, 0.2524, 0.375], ["Rh", "4b", 0.5, 0.2461, 0], ["O", "8d", 0.0214, 0.253, 0.7613], ["O", "8d", 0.2516, 0.4725, 0.9852]], "relaxed_in": "r²SCAN", "starting_structure": "a calculated one from the Open Quantum Materials Database"}, "values": {"filled_shells": {"In 5s": {"electrons_per_atom": 0.6, "centre_eV": -6.25, "lower_mark_eV": -7.6, "upper_mark_eV": -2.2}, "In 5p": {"electrons_per_atom": 0.7, "centre_eV": -4.86, "lower_mark_eV": -6.5, "upper_mark_eV": -2.0}, "Rh 4d": {"electrons_per_atom": 7.3, "centre_eV": -2.22, "lower_mark_eV": -6.0, "upper_mark_eV": -0.3}, "O 2p": {"electrons_per_atom": 5.0, "centre_eV": -4.11, "lower_mark_eV": -6.3, "upper_mark_eV": -2.0}}, "shares_within_0.3_eV_of_the_valence_band_top_percent": {"Rh 4d": 69, "O 2p": 28, "In 5p": 1, "the rest": 2}, "shares_within_0.3_eV_of_the_conduction_band_bottom_percent": {"Rh 4d": 33, "O 2p": 21, "In 5s": 19, "In 5p": 5, "the rest": 22}, "shares_of_the_highest_filled_state_percent": {"Rh 4d": 68, "O 2p": 31, "the rest": 1}, "shares_of_the_lowest_empty_state_percent": {"In 5s": 29, "O 2p": 15, "Rh 4d": 6, "the rest": 49}}, "ground_state": {"method": "r²SCAN", "program": "our DFT code", "energy_above_hull_meV_per_atom": 9, "magnetic_order": "none"}, "run_times": {"this_property": ["Our DFT code, r²SCAN single point with density of states (28 atoms, 48 k-points, 567-point k-mesh for the density of states): 52 s on 16 vCPUs (AMD EPYC)."]}}